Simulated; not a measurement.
{"formula": "Mg3(AsO4)2", "space_group": "I-4", "property": "orbital make-up of the electronic states", "method": {"name": "r²SCAN, with Löwdin's projections of the states", "program": "our DFT code", "known_error": "In our tests on 61 crystals, our DFT code and VASP agreed within 0.05 eV on a centre and 1 point on a share nine times in ten, but another choice of orbitals often changes a share by 10 to 60% of itself, and typically moves a centre by 0.1 eV, or by 0.3 for an early metal's d and 0.7 for a metal's p."}, "notes": ["Our DFT code projects the states on free atoms' orbitals, made orthogonal by Löwdin's method, and our own script averages over energy, so counts and shares are approximate.", "A shell's centre is the mean energy of the middle 80% of its filled states, over all its element's atoms, and its marks are the means around their 10% and 90% points. Its count includes its share of the bonds, so a formally empty shell has one too.", "What a shell has below the lowest energy that is counted, as in the 2s bands of N, O and F, is left out, so its count can be short.", "Energies are from the valence-band top, and states are counted down to −12 eV, or −17 for As 4s. A shell may have gaps between its marks, so its centre is a mean and needn't be a level. Weight in a distant band can pull a mark far out, and the centre too.", "The shares of the highest filled and the lowest empty state are means over any states that are degenerate with them. Those within 0.3 eV can differ, since a flatter band nearby can outweigh that state.", "The remaining notes are on the crystal's structure and ground state.", "The gap in r²SCAN is typically 20 to 30% too narrow, by our tests."], "caution": "Some of these results are doubtful; see the notes after them.", "values": {"filled_shells": {"As 4s": {"electrons_per_atom": 0.5, "centre_eV": -8.3, "lower_mark_eV": -8.7, "upper_mark_eV": -7.8}, "As 4p": {"electrons_per_atom": 1.2, "centre_eV": -4.67, "lower_mark_eV": -5.5, "upper_mark_eV": -3.0}, "O 2p": {"electrons_per_atom": 5.2, "centre_eV": -2.32, "lower_mark_eV": -5.6, "upper_mark_eV": -0.4}}, "shares_within_0.3_eV_of_the_valence_band_top_percent": {"O 2p": 98, "the rest": 1}, "shares_within_0.3_eV_of_the_conduction_band_bottom_percent": {"As 4s": 23, "O 2p": 18, "As 4p": 1, "the rest": 58}, "shares_of_the_highest_filled_state_percent": {"O 2p": 98, "the rest": 1}, "shares_of_the_lowest_empty_state_percent": {"As 4s": 22, "O 2p": 15, "As 4p": 1, "the rest": 62}}, "structure": {"cell": {"a": 6.799, "c": 18.843}, "sites": [["Mg", "2a", 0, 0, 0], ["Mg", "4e", 0, 0, 0.2712], ["Mg", "4f", 0, 0.5, 0.0224], ["Mg", "8g", 0.2437, 0.247, 0.374], ["As", "2b", 0, 0, 0.5], ["As", "2c", 0, 0.5, 0.25], ["As", "8g", 0.1541, 0.7519, 0.8744], ["O", "8g", 0.0064, 0.2769, 0.9456], ["O", "8g", 0.0101, 0.2034, 0.8096], ["O", "8g", 0.0414, 0.2705, 0.0976], ["O", "8g", 0.0479, 0.2191, 0.644], ["O", "8g", 0.051, 0.2923, 0.2951], ["O", "8g", 0.0598, 0.2096, 0.4569]], "relaxed_in": "r²SCAN", "starting_structure": "a calculated one from the Materials Project"}, "ground_state": {"method": "r²SCAN", "program": "our DFT code", "energy_above_hull_meV_per_atom": 0, "magnetic_order": "none"}, "notes_on_the_results": {"notes": ["The rest of the states lies in shells that aren't named, such as most elements' outer s, or in no orbital, as between the atoms. At the conduction-band bottom it is so large that the named shells are a poor description. Most metals' empty p shells aren't projected on, so their neighbours' counts and shares take in part of that weight.", "The remaining notes are on the crystal's structure and ground state.", "Only estimates put some other structures of this formula higher, so one may still be lower. They rest partly on a stored DFT result in our DFT code's r²SCAN+D3, shifted by a fit to the scale of our DFT code's r²SCAN, and partly on structures that a learned potential relaxed, and DFT didn't."]}, "run_times": {"this_property": ["Our DFT code, r²SCAN single point with density of states (39 atoms, 4×4×4 k-mesh, 9×9×9 k-mesh for the density of states): 3.4 min on 16 vCPUs (Intel Xeon)."]}}